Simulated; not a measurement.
{"formula": "Cs2RbPuF6", "space_group": "Fm-3m", "property": "Bader charges", "method": {"name": "r²SCAN+U (U = 1 eV on Pu), with Bader's analysis of the density", "program": "our DFT code", "known_error": "In our tests on over 100 crystals, our DFT code's and VASP's mean charges of an element differed by 0.01 e in the median, and by about 0.3 e at most, in perchlorates, where our DFT code's match a calculation with all the electrons."}, "notes": ["A Bader charge is not an oxidation state: in a salt it's usually smaller, and in an alloy it also counts how the atoms share the space.", "Our own script averages the atoms' charges, and gives any maximum of the density on a bond between two like atoms of a non-metal or metalloid to those atoms.", "The values leave out spin–orbit coupling.", "The remaining notes are on the crystal's structure and ground state.", "With spin–orbit coupling a gap in r²SCAN+U is usually too narrow, so it needn't be nearer the real one than the gap without.", "r²SCAN+U can choose the wrong magnetic order, or give one to a crystal that really has none."], "caution": "The crystal's structure or ground state is in some doubt; see the notes after the results.", "values": {"mean_charges_e": {"Cs": 0.93, "Rb": 0.9, "Pu": 2.26, "F": -0.83}, "mean_basin_volumes_Å3": {"Cs": 40.5, "Rb": 24.2, "Pu": 18.6, "F": 19.2}}, "structure": {"cell": {"a": 9.864}, "sites": [["Cs", "8c", 0.25, 0.25, 0.25], ["Rb", "4a", 0, 0, 0], ["Pu", "4b", 0.5, 0.5, 0.5], ["F", "24e", 0.2692, 0, 0]], "relaxed_in": "r²SCAN+U (U = 1 eV on Pu)", "starting_structure": "a calculated one from the Alexandria database"}, "ground_state": {"method": "r²SCAN+U", "program": "our DFT code", "energy_above_hull_meV_per_atom": 37, "magnetic_order": "ferromagnetic", "kind_of_order_is_decided_in_this_method": false}, "notes_on_the_results": {"notes": ["The remaining notes are on the crystal's structure and ground state.", "The ground state's moments on plutonium are the spins alone, without the orbital moments that spin–orbit coupling brings. The real moments on plutonium, and their order, may be quite different, or they may vanish.", "The magnetic order is undecided, since the lowest states are too close to rank with confidence.", "An order of the f orbitals strains the crystal by up to 0.6% and shifts atoms by up to 0.01 Å, which is averaged out in the structure that is given."]}, "run_times": {"this_property": ["Our DFT code, r²SCAN+U single point with Bader charges (10 atoms, 200 k-points, spin-polarised): 43 s on 4 vCPUs (Intel Xeon)."]}}